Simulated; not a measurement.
{"formula": "Ba4HgI5", "space_group": "Immm", "property": "magnetic ground state among collinear orders", "method": {"name": "r²SCAN+rVV10", "program": "dft", "known_error": "On insulators without a U in our tests, it told rightly whether a magnet has a net moment or is an antiferromagnet in 124 of 135, missed measured ordered moments by 0.4 μB on average, and gave an order to 9 of 22 that really have none. Its competing phases and elements may have used any of our builds. Put on one zero, their energies agreed within 0.13 meV per atom in nine of ten, but about one magnetic run in fifty ended in another state."}, "notes": ["The moments are spins alone, and a site's is that within a sphere whose radius is about 0.4 of its atom's shortest bond.", "A label such as Ba2 counts that element's sites, in the structure's order.", "The values with spin–orbit coupling rest on a further run, with no atom moved and the spins started along c. All the others leave it out."], "caution": "Some of these results are doubtful; see the notes after them.", "structure": {"cell": {"a": 5.075, "b": 9.355, "c": 19.995}, "sites": [["Ba", "4g", 0, 0.2571, 0], ["Ba", "4i", 0, 0, 0.3204], ["Hg", "2c", 0.5, 0.5, 0], ["I", "2b", 0, 0.5, 0.5], ["I", "8l", 0, 0.2371, 0.1713]], "relaxed_in": "r²SCAN+rVV10", "starting_structure": "a calculated one from the Alexandria database"}, "values": {"magnetic_order": "antiferromagnetic", "kind_of_order_is_decided_in_this_method": true, "net_moment_μB_per_formula_unit": 0.0, "site_moments_μB": {"Ba2": [0.09, -0.09], "Hg": [0.43, -0.43]}, "with_spin_orbit": {"sizes_of_spin_moments_μB": {"Hg": 0.41}}, "without_it_on_the_same_k_points": {"sizes_of_spin_moments_μB": {"Hg": 0.43}}, "list_of_orders": [{"order": "the ground state's order (spins opposed in all of the Hg–Hg pairs at 5.14 Å, all at 9.24 Å and half at 11.31 Å)", "energy_meV_per_magnetic_atom": -109}, {"order": "spins opposed in all of the Hg–Hg pairs at 5.14 Å, none at 9.24 Å and half at 11.31 Å", "energy_meV_per_magnetic_atom": -105}, {"order": "spins opposed in none of the Hg–Hg pairs at 5.14 Å, all at 9.24 Å and half at 11.31 Å", "energy_meV_per_magnetic_atom": -21}, {"order": "spins opposed in none of the Hg–Hg pairs at 5.14 Å, none at 9.24 Å and all at 11.31 Å", "energy_meV_per_magnetic_atom": -4.7}, {"order": "parallel spins", "energy_meV_per_magnetic_atom": 0}]}, "ground_state": {"method": "r²SCAN+rVV10", "program": "dft", "energy_above_hull_meV_per_atom": 72}, "notes_on_the_results": {"notes": ["By their coarse meshes of k-points, the list's energies can be several meV off.", "The crystal's relaxation began in space group C2/m with 10 atoms in the primitive cell, and ended within 0.03 Å of the higher symmetry of space group Immm.", "Spins are opposed in all of the Hg–Hg pairs at 5.07 Å. The spins form alternating (110) layers, 4.5 Å apart.", "This is the lowest state found from ten collinear starts. The list's distances and energies, per Hg, are from rougher runs with fewer k-points, on the structure relaxed from parallel spins. With the two compared states relaxed and with the full k-points, this state lies 115 meV per Hg below parallel spins. The list leaves out the state without moments, which lies at +225.", "The ground state's band edges weren't searched for again with spin–orbit coupling, so its gap with that may be too wide.", "In r²SCAN+rVV10, a gap as narrow as this crystal's is often half the real one, or less."]}}